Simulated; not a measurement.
{"formula": "Cs2TlIn3F12", "space_group": "R-3m", "property": "Bader charges", "method": {"name": "r²SCAN, with Bader's analysis of the density", "program": "our DFT code", "known_error": "In our tests on over 100 crystals, our DFT code's and VASP's mean charges of an element differed by 0.01 e in the median, and by about 0.3 e at most, in perchlorates, where our DFT code's match a calculation with all the electrons."}, "notes": ["A Bader charge is not an oxidation state: in a salt it's usually smaller, and in an alloy it also counts how the atoms share the space.", "Our own script averages the atoms' charges, and gives any maximum of the density on a bond between two like atoms of a non-metal or metalloid to those atoms.", "The values leave out spin–orbit coupling.", "The remaining notes are on the crystal's structure and ground state.", "Without spin–orbit coupling, the gap in r²SCAN of a halide of Tl or Pb is typically about 10% too narrow."], "structure": {"cell": {"a": 7.994, "c": 18.964}, "sites": [["Cs", "6c", 0, 0, 0.3829], ["Tl", "3a", 0, 0, 0], ["In", "9d", 0.5, 0, 0.5], ["F", "18h", 0.1287, 0.8713, 0.1527], ["F", "18h", 0.1476, 0.8524, 0.7279]], "relaxed_in": "r²SCAN", "starting_structure": "a calculated one from the Alexandria database"}, "values": {"mean_charges_e": {"Cs": 0.95, "Tl": 0.9, "In": 2.2, "F": -0.78}, "mean_basin_volumes_Å3": {"Cs": 40.1, "Tl": 28.6, "In": 11.2, "F": 17.1}}, "ground_state": {"method": "r²SCAN", "program": "our DFT code", "energy_above_hull_meV_per_atom": 15, "magnetic_order": "none"}, "run_times": {"this_property": ["Our DFT code, r²SCAN single point with Bader charges (18 atoms, 5×5×5 k-mesh): 31 s on 4 vCPUs (Intel Xeon)."]}}